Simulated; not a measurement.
{"formula": "MoFeP2", "space_group": "P6_3/mmc", "property": "plasma frequency and Fermi velocity", "method": {"name": "r²SCAN", "program": "The DFT code and BoltzTraP2 26.3.1", "known_error": "In our tests on 28 metals, its plasma frequencies missed the measured ones by 13% in the median and were mostly too high, most of all in the magnets Fe and FeSn, at 1.7 and 2.6 times the measured."}, "notes": ["BoltzTraP2 interpolated the bands from 595 irreducible k-points. The sums over the Fermi surface are at 300 K, without spin–orbit coupling. The plasma frequency is Drude's, unscreened. All electrons are taken to have one mean free path λ, which isn't calculated. Correlations that make electrons heavier are left out.", "These are the figures of the magnetic order that is given, and can change much with that order.", "The remaining notes are on the crystal's structure and ground state.", "r²SCAN puts the magnetic metals Cr, Fe and Co too low in energy beside many of their compounds, so one that has been made can seem unstable, most of all where that element is among its competing phases.", "r²SCAN can give a metal moments that are too large, or that the real one lacks, and can choose the wrong order."], "values": {"plasma_frequency_eV": 3.19, "rms_fermi_velocity_1e5_m_per_s": 4.05, "resistivity_times_mean_free_path_1e-16_ohm_m2": 19.8, "lowest_plasma_frequency_eV": 2.01, "highest_plasma_frequency_eV": 3.64, "resistivity_times_mean_free_path_along_best_axis_1e-16_ohm_m2": 15.2, "resistivity_times_mean_free_path_along_worst_axis_1e-16_ohm_m2": 50.6}, "structure": {"cell": {"a": 3.24, "c": 11.803}, "sites": [["Mo", "2b", 0, 0, 0.25], ["Fe", "2a", 0, 0, 0], ["P", "4f", "1/3", "2/3", 0.1164]], "relaxed_in": "r²SCAN", "starting_structure": "a calculated one from the Alexandria database"}, "ground_state": {"method": "r²SCAN", "program": "dft", "energy_above_hull_meV_per_atom": 43, "magnetic_order": "antiferromagnetic"}, "notes_on_the_results": {"notes": ["The plasma frequency is 3.64 eV in the ab plane and 2.01 along c, with a root mean square of 3.19. On their own k-mesh, these sums have 0.32 states per eV and atom at the Fermi level.", "The resistivity times λ is 15.2 × 10⁻¹⁶ Ω m² in the ab plane and 50.6 along c, with a harmonic mean of 19.8."]}, "run_times": {"this_property": ["r²SCAN single point with band energies, 5 runs (8 atoms, 1,125 k-points, spin-polarised): from 11 s (bands at 88 k-points) to 20 s (bands at 595 k-points) on 16 vCPUs (AMD EPYC), summing to 84 s.", "BoltzTraP2, band interpolation and Boltzmann transport, 3 runs (8 atoms, 10 bands): from 5 s (88 irreducible k-points) to 6 s (595 irreducible k-points) on 4 vCPUs (AMD EPYC), summing to 17 s.", "Together these used 24 vCPU-minutes."]}}